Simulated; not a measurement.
{"formula": "NiCu7", "space_group": "Fm-3m", "property": "dilute substitutional solute", "of": {"solute": "V"}, "method": {"name": "r²SCAN supercell, relaxed in a fixed cell and corrected for its strain", "program": "dft", "known_error": "In pure non-magnetic metals, plain r²SCAN missed 22 measured heats of solution by 0.13 eV on average and up to 0.5, 32 changes of volume by 0.6 Å³ and up to 3.8, with transition metals' the worst, and 18 bindings with a vacancy by 0.07 eV and up to 0.2, and all three heats at saturation were 0.3 to 0.7 eV too high; no compound was checked."}, "notes": ["One atom of V took the place of one of Cu or Ni in a supercell of 64 atoms that repeats every 10.1 Å, and the atoms were relaxed in the fixed cell. Each of three unlike sites was calculated.", "An element's sites are numbered in the order in which the structure lists them."], "values": {"replaces": "Cu", "site": ["Cu", "24d", 0, 0.25, 0.25], "heat_of_solution_from_its_element_eV": 0.41, "chemical_potential_of_the_replaced_atom_for_that_heat_from_its_element_eV": 0.0, "heat_of_solution_at_saturation_eV": 1.3, "change_of_volume_Å3_per_solute_atom": 3.1, "solute_moment_μB": 1.5}, "structure": {"cell": {"a": 7.119}, "sites": [["Ni", "4a", 0, 0, 0], ["Cu", "4b", 0.5, 0.5, 0.5], ["Cu", "24d", 0, 0.25, 0.25]], "relaxed_in": "r²SCAN", "starting_structure": "a calculated one from the Alexandria database"}, "ground_state": {"method": "r²SCAN", "program": "dft", "energy_above_hull_meV_per_atom": 6, "magnetic_order": "none"}, "notes_on_the_results": {"notes": ["Its heat of solution on Cu2 is 0.41 eV, counted from bcc V (space group Im-3m). That is for the growth of the host that favours the solute most, with a chemical potential, counted from the element at 0 K, of 0.00 eV for Cu, in equilibrium with elemental Cu. The heat would be 0.82 eV on Ni and 0.94 eV on Cu1, in the growth that favours each. At saturation the heat on Cu2 is 1.30 eV, with chemical potentials, counted from the elements at 0 K, of −0.89 eV for V and 0.00 eV for Cu, in equilibrium with elemental Cu, elemental Ni and solid VNi₃ from the Materials Project. The higher the heat at saturation, the less dissolves.", "With the V on Cu2, relaxing moves the nearest atoms: 2 Ni by 0.07 Å inwards; 10 Cu by 0.03 Å outwards. The V stays on the site, and as nearest neighbours has 2 Ni at 2.45 Å and 10 Cu at 2.55 Å. By the cell's stress and the host's bulk modulus, each atom of V would swell the crystal by 3.1 Å³, or 27% of a mean atom's volume. The V has a moment of 1.51 μB. A real solute's may fluctuate or be screened, which this calculation can't show, and its size and heat depend on it. The cell has a net moment of 1.84 μB, along the solute's.", "On Ni the V would change the volume by +5.5 Å³, has a moment of 1.91 μB, and has 12 Cu at 2.56 Å. On Cu1 it would change the volume by +4.5 Å³, has a moment of 1.99 μB, and has 12 Cu at 2.55 Å.", "No site between the atoms was calculated. Each cell was relaxed again after the V had been pushed 0.3 Å off its place, so that no symmetry could hold it. That gained no more than 0.02 eV. A lower form may still have been missed. Zero-point motion and the entropy of vibrations are left out."]}, "run_times": {"this_property": ["Choice of a supercell: 3 s on 16 vCPUs (AMD EPYC).", "r²SCAN single point (8 atoms, 12×12×12 k-mesh): 12 s on 4 vCPUs (Intel Xeon 6975P-C).", "r²SCAN single point, 2 runs (8 atoms, 12×12×12 k-mesh): 10 s each on 4 vCPUs (AMD EPYC).", "r²SCAN single point, 6 runs (64 atoms, spin-polarised): from 29 s (3×3×3 k-mesh) to 5.3 min (6×6×6 k-mesh) on 16 vCPUs (AMD EPYC), summing to 13 min.", "r²SCAN relaxation in a fixed cell, 12 runs (64 atoms, 3×3×3 k-mesh): from 15 s (4 steps) to 6.5 min (spin-polarised, 4 steps) on 16 vCPUs (AMD EPYC), summing to 21 min.", "Together these used 9.0 vCPU-hours.", "Its runs, timed or not, include those on the perfect crystal, but not any shared ones behind its elements' energies and its competing phases."]}}